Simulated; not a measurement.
{"material": "amorphous Ga₀.₉Ti₀.₁O₁.₁₃N₀.₂₈ on GaAs", "family": "amorphous insulators on silicon, germanium and other cubic channels", "design": {"channel": "GaAs", "host": "Ga", "guest": "Ti", "share": 0.1, "nitrogen": 0.2}, "what": "one cell of amorphous Ga₀.₉Ti₀.₁O₁.₁₃N₀.₂₈", "formula": "Ga46Ti5N14O58", "method": "Quenched from the melt with the learned potential PET-MAD, which also gave the vibrations, and relaxed with its cell in r²SCAN (our DFT code). The gap with vibrations is from one snapshot, so its difference from the gap at rest is noisy. A gap is at Γ. It passes over one filled level for every 20 anions, and up to as many empty ones that are spread over fewer than ten atoms. The optical permittivity is from r²SCAN in VASP.", "check_against_measurements": {"summary": "This method failed its check, against internal photoemission from one group on 12 channels and photoemission from seven groups on silicon. Between channels, a change in the insulator's conduction edge over the channel's valence edge was 0.68 eV off (root mean square), where 0.5 was allowed and predicting no change gives 0.70. A change of insulator was 0.69 eV off for electrons, against 0.64, and 0.87 for holes, against 0.92. Without silica, both were about twice as far off as predicting no change. Against internal photoemission, the conduction edges of insulators other than silica lay 0.5 eV too low on silicon, on average, and 0.5 eV too high on germanium. Barriers for holes were 0.7 eV too high on average, and Al₂O₃'s and HfO₂'s on silicon 0.9 to 2.3 eV too high. Nine of the alloy channels weren't compared, SiGe among them. The channel's gap, which the barrier for electrons subtracts, is unchecked, as are the density, the permittivity and the bonds.", "properties": {}}, "caveats": ["By our own rule, a cell is partly crystallised if its cations' strongest Bragg peak is over half a perfect crystal's. Glassy ones have 0.15 to 0.4 of it, and some lie between.", "The hybrid's gaps of these glasses can miss those of real films by about 2 eV either way. Silica's is 9.9 eV against a measured 8.9 (Afanas'ev and Stesmans, 2000)."], "quench_ps": 14.1, "partly_crystallised": false, "density_g_cm3": 4.909, "optical_permittivity_zz": 4.042, "gap_ev": {"r2scan": 2.186, "hse06": 3.147, "dielectric_dependent_pbe0": 3.858, "dielectric_dependent_pbe0_with_vibrations": 3.897}, "cations": {"Ga": {"anions_around": 4.239, "median_bond_angstrom": 1.896}, "Ti": {"anions_around": 5.2, "median_bond_angstrom": 1.907}}, "largest_force_left_ev_angstrom": 0.049, "structure_from_learned_potential": {"lattice_angstrom": [[11.579, 0.0, 0.0], [0.0, 11.579, 0.0], [0.0, 0.0, 11.579]], "sites_fractional": [["O", 0.8619, 0.2334, 0.2543], ["O", 0.3093, 0.3964, 0.9491], ["N", 0.1031, 0.7386, 0.8446], ["O", 0.905, 0.7676, 0.4803], ["Ga", 0.1489, 0.8245, 0.7021], ["O", 0.9143, 0.29, 0.0254], ["Ga", 0.4393, 0.6066, 0.6204], ["O", 0.5101, 0.5146, 0.1723], ["Ga", 0.894, 0.9825, 0.9661], ["O", 0.8929, 0.1051, 0.8421], ["O", 0.4368, 0.0374, 0.1673], ["O", 0.5773, 0.789, 0.8238], ["Ga", 0.3022, 0.1933, 0.1758], ["N", 0.7266, 0.9846, 0.9925], ["Ga", 0.4674, 0.1166, 0.8098], ["N", 0.2718, 0.863, 0.0537], ["Ga", 0.2517, 0.1804, 0.6449], ["Ga", 0.4424, 0.9015, 0.2877], ["Ga", 0.6188, 0.927, 0.8986], ["Ga", 0.9044, 0.1105, 0.4516], ["Ga", 0.9323, 0.7605, 0.8113], ["Ti", 0.6285, 0.301, 0.9063], ["Ga", 0.6691, 0.0423, 0.3287], ["Ga", 0.6702, 0.2572, 0.4571], ["O", 0.424, 0.6327, 0.9856], ["Ga", 0.3305, 0.7965, 0.5184], ["Ga", 0.0855, 0.6916, 0.2288], ["O", 0.3319, 0.6293, 0.4993], ["Ga", 0.6793, 0.5377, 0.4691], ["O", 0.0999, 0.2547, 0.9041], ["N", 0.8392, 0.4993, 0.4919], ["Ga", 0.1938, 0.5561, 0.4618], ["O", 0.6734, 0.5961, 0.8423], ["N", 0.4632, 0.8657, 0.4528], ["Ti", 0.8202, 0.1963, 0.1187], ["O", 0.1827, 0.8234, 0.5527], ["Ga", 0.5745, 0.6698, 0.9505], ["Ga", 0.2996, 0.4152, 0.789], ["O", 0.3006, 0.187, 0.3417], ["O", 0.953, 0.3449, 0.7118], ["O", 0.6763, 0.8825, 0.5372], ["O", 0.2115, 0.3348, 0.6747], ["Ga", 0.9736, 0.0427, 0.7149], ["Ga", 0.165, 0.8592, 0.931], ["N", 0.9735, 0.4372, 0.2624], ["O", 0.1673, 0.5049, 0.792], ["O", 0.0336, 0.0537, 0.3737], ["N", 0.2074, 0.4045, 0.4126], ["O", 0.0838, 0.6408, 0.3783], ["O", 0.4245, 0.4652, 0.6994], ["O", 0.4739, 0.3932, 0.4203], ["Ga", 0.1196, 0.3843, 0.2843], ["Ga", 0.5962, 0.761, 0.4601], ["O", 0.3146, 0.1601, 0.7913], ["O", 0.3902, 0.2468, 0.5735], ["O", 0.0628, 0.8553, 0.2229], ["O", 0.6763, 0.1142, 0.188], ["O", 0.8923, 0.8141, 0.9573], ["N", 0.4637, 0.9668, 0.8959], ["Ga", 0.1621, 0.3591, 0.0086], ["O", 0.5469, 0.4255, 0.9324], ["Ga", 0.3367, 0.7113, 0.0965], ["Ga", 0.1968, 0.9303, 0.1808], ["Ga", 0.6868, 0.8927, 0.1261], ["O", 0.9179, 0.0503, 0.1162], ["Ga", 0.6679, 0.6995, 0.7178], ["Ti", 0.1751, 0.1158, 0.8816], ["Ga", 0.3382, 0.3137, 0.4348], ["O", 0.8236, 0.0067, 0.3549], ["O", 0.8108, 0.5393, 0.0383], ["N", 0.8418, 0.2565, 0.481], ["O", 0.2136, 0.637, 0.1569], ["N", 0.446, 0.2929, 0.1607], ["O", 0.2777, 0.9227, 0.324], ["O", 0.4421, 0.759, 0.208], ["Ti", 0.1989, 0.061, 0.3776], ["O", 0.2795, 0.1225, 0.0074], ["Ga", 0.8338, 0.8666, 0.5739], ["Ga", 0.8559, 0.3705, 0.3517], ["Ga", 0.5296, 0.3906, 0.2739], ["Ga", 0.8303, 0.7123, 0.0772], ["O", 0.8807, 0.0249, 0.5871], ["N", 0.6416, 0.6474, 0.356], ["O", 0.2496, 0.9157, 0.797], ["Ga", 0.9242, 0.2663, 0.8669], ["Ga", 0.376, 0.9917, 0.0264], ["O", 0.5599, 0.2411, 0.7556], ["Ga", 0.9404, 0.4859, 0.1156], ["O", 0.4788, 0.0023, 0.6799], ["N", 0.6599, 0.7296, 0.0803], ["Ga", 0.41, 0.8784, 0.768], ["O", 0.9252, 0.5901, 0.8232], ["O", 0.1932, 0.3196, 0.1566], ["O", 0.6897, 0.2787, 0.0522], ["Ga", 0.5454, 0.9917, 0.5368], ["Ga", 0.0775, 0.5881, 0.89], ["O", 0.5284, 0.1754, 0.9535], ["Ga", 0.5075, 0.3343, 0.6367], ["O", 0.6829, 0.3724, 0.336], ["N", 0.5961, 0.6379, 0.587], ["Ga", 0.7992, 0.5092, 0.8843], ["O", 0.1112, 0.1155, 0.7255], ["O", 0.6539, 0.3737, 0.5764], ["Ti", 0.9337, 0.9564, 0.2448], ["O", 0.0726, 0.5521, 0.5769], ["Ga", 0.5509, 0.1749, 0.1129], ["O", 0.0732, 0.9934, 0.9391], ["O", 0.0629, 0.4826, 0.0067], ["O", 0.6088, 0.9071, 0.2665], ["Ga", 0.9527, 0.6202, 0.4801], ["N", 0.5946, 0.1172, 0.4474], ["O", 0.9611, 0.6504, 0.1422], ["Ga", 0.0839, 0.4295, 0.6751], ["Ga", 0.8364, 0.3713, 0.5988], ["O", 0.8331, 0.8489, 0.1881], ["O", 0.8026, 0.782, 0.7139], ["O", 0.2228, 0.0835, 0.5258], ["Ga", 0.4399, 0.4267, 0.0499], ["O", 0.3829, 0.7509, 0.6777], ["O", 0.1778, 0.0839, 0.2023], ["O", 0.7769, 0.3557, 0.8405], ["O", 0.9972, 0.885, 0.7175], ["Ga", 0.5763, 0.6604, 0.2123]]}, "structure_after_r2scan": {"lattice_angstrom": [[11.494, -0.182, 0.023], [-0.182, 11.35, 0.196], [0.023, 0.196, 11.857]], "sites_fractional": [["O", 0.8642, 0.2381, 0.2427], ["O", 0.3093, 0.3903, 0.9496], ["N", 0.1034, 0.7366, 0.8447], ["O", 0.9029, 0.7759, 0.4853], ["Ga", 0.1499, 0.8289, 0.707], ["O", 0.914, 0.2831, 0.0127], ["Ga", 0.4344, 0.6006, 0.6304], ["O", 0.5215, 0.5159, 0.1699], ["Ga", 0.8949, 0.9832, 0.9629], ["O", 0.8951, 0.1026, 0.8333], ["O", 0.4458, 0.0251, 0.1597], ["O", 0.572, 0.7878, 0.8279], ["Ga", 0.3032, 0.2103, 0.1886], ["N", 0.7283, 0.9914, 0.9902], ["Ga", 0.4633, 0.1201, 0.8144], ["N", 0.2681, 0.8541, 0.0581], ["Ga", 0.2542, 0.178, 0.638], ["Ga", 0.4414, 0.8949, 0.2924], ["Ga", 0.6204, 0.9268, 0.9005], ["Ga", 0.9093, 0.1118, 0.4467], ["Ga", 0.9307, 0.7588, 0.8121], ["Ti", 0.6253, 0.3017, 0.9107], ["Ga", 0.6714, 0.0363, 0.3306], ["Ga", 0.6701, 0.2573, 0.4506], ["O", 0.4184, 0.622, 0.0002], ["Ga", 0.3288, 0.7939, 0.5287], ["Ga", 0.0789, 0.6917, 0.2359], ["O", 0.3296, 0.6261, 0.5106], ["Ga", 0.6767, 0.5396, 0.4767], ["O", 0.1006, 0.2544, 0.9007], ["N", 0.8379, 0.5045, 0.4888], ["Ga", 0.1893, 0.5583, 0.4654], ["O", 0.6742, 0.6013, 0.853], ["N", 0.4598, 0.8651, 0.4567], ["Ti", 0.8213, 0.195, 0.1129], ["O", 0.1815, 0.8224, 0.5612], ["Ga", 0.5728, 0.666, 0.9598], ["Ga", 0.2969, 0.3798, 0.7891], ["O", 0.3016, 0.1952, 0.3473], ["O", 0.9472, 0.3359, 0.7044], ["O", 0.673, 0.8857, 0.542], ["O", 0.2097, 0.334, 0.6531], ["Ga", 0.9755, 0.0449, 0.7101], ["Ga", 0.1656, 0.855, 0.9334], ["N", 0.978, 0.4506, 0.2571], ["O", 0.1666, 0.4827, 0.7933], ["O", 0.0402, 0.0635, 0.3698], ["N", 0.2062, 0.4104, 0.4085], ["O", 0.0814, 0.6501, 0.3854], ["O", 0.4237, 0.4531, 0.7058], ["O", 0.4787, 0.4004, 0.4095], ["Ga", 0.1283, 0.4063, 0.2759], ["Ga", 0.5922, 0.7612, 0.4666], ["O", 0.3196, 0.193, 0.7872], ["O", 0.3962, 0.2468, 0.5683], ["O", 0.0624, 0.8603, 0.2264], ["O", 0.6786, 0.0969, 0.183], ["O", 0.885, 0.8134, 0.9509], ["N", 0.4651, 0.9668, 0.8938], ["Ga", 0.1594, 0.3583, 0.0069], ["O", 0.5493, 0.429, 0.9362], ["Ga", 0.3298, 0.7011, 0.1094], ["Ga", 0.202, 0.9327, 0.1806], ["Ga", 0.6835, 0.9055, 0.1301], ["O", 0.9227, 0.0515, 0.111], ["Ga", 0.6611, 0.699, 0.7242], ["Ti", 0.1719, 0.1142, 0.8795], ["Ga", 0.3397, 0.3248, 0.4365], ["O", 0.8275, 0.0073, 0.3532], ["O", 0.8115, 0.5429, 0.0388], ["N", 0.8447, 0.2583, 0.4694], ["O", 0.2076, 0.6226, 0.179], ["N", 0.4492, 0.2923, 0.1584], ["O", 0.2784, 0.9229, 0.3223], ["O", 0.4361, 0.7518, 0.2159], ["Ti", 0.2032, 0.0608, 0.3799], ["O", 0.2776, 0.1051, 0.9892], ["Ga", 0.8304, 0.8689, 0.5781], ["Ga", 0.8584, 0.3725, 0.34], ["Ga", 0.5355, 0.3884, 0.2682], ["Ga", 0.8246, 0.7181, 0.0757], ["O", 0.8835, 0.0297, 0.5847], ["N", 0.6359, 0.6496, 0.3645], ["O", 0.2521, 0.9197, 0.8005], ["Ga", 0.9176, 0.2653, 0.8586], ["Ga", 0.3789, 0.9847, 0.0243], ["O", 0.5664, 0.2411, 0.7605], ["Ga", 0.946, 0.4999, 0.1123], ["O", 0.4737, 0.007, 0.6788], ["N", 0.6545, 0.7357, 0.0842], ["Ga", 0.4119, 0.8769, 0.7702], ["O", 0.9247, 0.5852, 0.8182], ["O", 0.1941, 0.33, 0.1555], ["O", 0.6871, 0.2754, 0.0546], ["Ga", 0.5405, 0.9927, 0.5383], ["Ga", 0.0805, 0.5793, 0.8763], ["O", 0.5203, 0.1763, 0.9579], ["Ga", 0.5116, 0.3311, 0.641], ["O", 0.6875, 0.3664, 0.3257], ["N", 0.5932, 0.6356, 0.5948], ["Ga", 0.7979, 0.5102, 0.8896], ["O", 0.1199, 0.1114, 0.7222], ["O", 0.6544, 0.3691, 0.569], ["Ti", 0.934, 0.9596, 0.2407], ["O", 0.071, 0.5534, 0.5803], ["Ga", 0.5501, 0.1688, 0.1138], ["O", 0.0692, 0.9873, 0.9364], ["O", 0.0653, 0.4861, 0.0051], ["O", 0.6087, 0.8974, 0.274], ["Ga", 0.9522, 0.6282, 0.4871], ["N", 0.5925, 0.1148, 0.4389], ["O", 0.9637, 0.6647, 0.1344], ["Ga", 0.0838, 0.4234, 0.6722], ["Ga", 0.8412, 0.3694, 0.586], ["O", 0.8299, 0.8522, 0.187], ["O", 0.7995, 0.7824, 0.7163], ["O", 0.2285, 0.0754, 0.5248], ["Ga", 0.438, 0.4367, 0.0477], ["O", 0.3816, 0.7475, 0.6844], ["O", 0.1903, 0.0894, 0.1979], ["O", 0.7741, 0.3567, 0.8444], ["O", 0.9975, 0.8853, 0.717], ["Ga", 0.5767, 0.6638, 0.2207]]}, "run_times": ["r²SCAN and HSE06 on the channel's crystal in our DFT code (8 atoms): 46 s on 16 vCPUs (Intel Xeon).", "melt, quench and vibrations of the glass with PET-MAD, 6 runs (123 atoms): 1,016 to 3,246 s each on 4 vCPUs (AMD EPYC, Intel Xeon).", "r²SCAN relaxation of the glass in our DFT code, 6 runs (123 atoms): 162 to 761 s each on 16 vCPUs (AMD EPYC, Intel Xeon).", "levels of the glass in our DFT code, once with HSE06 and twice with dielectric-dependent PBE0, 6 runs (123 atoms): 412 to 1,396 s each on 16 vCPUs (AMD EPYC, Intel Xeon).", "melt and quench of the insulator on the channel with PET-MAD, 10 runs (258 atoms): 1,329 to 2,389 s each on 16 vCPUs (AMD EPYC).", "r²SCAN relaxation of the stack in our DFT code, 10 runs (258 atoms): 232 to 903 s each on 16 vCPUs (AMD EPYC, Intel Xeon)."]}